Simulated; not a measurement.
{"material": "amorphous SiO₂/largely crystalline HfO₂ with an oxide layer of 75% Al and 25% Sr", "family": "dipole layers between amorphous silica and largely crystalline hafnia", "design": {"dopant": "Al", "codopant": "Sr", "share": 25}, "added_cations_1e14_per_cm2": {"Al": 5.44, "Sr": 1.81}, "method": "Learned potentials made this structure. NEP89 quenched the two films, and PET-MAD relaxed them, and then, with every mass set to 25 u, melted the middle of the stack at 5000 K, held it at 3200 K for 4.5 ps, cooled it to 1400 K in 9 ps and then to 100 K, and relaxed it. r²SCAN at 500 eV (PAW, Γ point, dipole correction) then relaxed it for up to 12 steps, towards 0.12 eV/Å. Atoms tagged 0 stayed where the potentials put them, and those tagged 2 moved as one body. The undoped stacks' and crystalline oxides' values were calculated beforehand in the DFT code, with the same PAW files. A threshold shift is the vacuum step of a blank, which is the same stack with a layer of HfO₂, less this stack's.", "check_against_measurements": "This method missed its check: for six elements, differences between mean shifts were 0.32 V off, where 0.25 was allowed and predicting no change gives 0.44. That supports a large change's direction, and not its size. The other quantities are unchecked. Measured with Al alone, in other stacks: +40 mV for each 10¹⁴/cm² (Suarez-Segovia et al., IEEE Electron Device Letters), and +0.12 V for 0.56 nm of its oxide (Zheng et al., IEEE Transactions on Electron Devices, 2022). Measured with Sr alone, in other stacks: the most negative of five caps of unknown dose (Kirsch et al., Applied Physics Letters, 2008), whose shifts were 0.25 to 0.6 V in size (Sivasubramani et al., VLSI Symposium 2007).", "limits": "There is no silicon channel, gate metal or fixed charge, and the layer was put at the interface by hand. The potentials have no explicit long-range electrostatics. PET-MAD's energies favour large dipoles more than r²SCAN's do, so it probably exaggerates differences between layers. The slab's free faces can set its gap. The melt's height is fixed by an assumed volume for each oxide, which the added thickness mostly repeats.", "note": "This is one small glass. Its step scatters from glass to glass by 0.6 to 1.2 V, depending on the layer, so only the mean of many is a prediction. A state's shares are as the DFT code divides it among the atoms, and another division would give other shares.", "zero_of_the_shifts": "The blank only adds HfO₂ to HfO₂, which should shift nothing, yet its vacuum step lies 0.26 ± 0.05 V from that of the stack with no layer, for an unknown cause. So the zero of these shifts is unsure by about that much, and those from the blank were mostly more negative than the measured ones. This layer's mean shift is negative from the blank and positive from the stack with no layer, so the calculation doesn't show which way it moves a threshold.", "threshold_shift_of_all_cells_V": {"mean": -0.218, "standard_error": 0.081, "cells": 128, "mean_from_the_stack_with_no_layer": 0.046}, "r2SCAN": {"vacuum_step_hafnia_less_silica_eV": -1.746, "slab_gap_eV": 3.516, "highest_filled_state_shares": {"O": 0.95, "Si": 0.04, "Hf": 0.0, "Al": 0.0, "Sr": 0.01}, "lowest_empty_state_shares": {"O": 0.39, "Si": 0.0, "Hf": 0.61, "Al": 0.0, "Sr": 0.0}, "threshold_shift_V": 0.95, "largest_force_left_eV_per_angstrom": 0.112, "dopants": {"Al": {"effective_coordination_number": 3.95, "oxygen_bond_angstrom": 1.779, "share_of_its_oxygens_on_Si": 0.19, "share_of_its_oxygens_on_Hf": 0.71}, "Sr": {"effective_coordination_number": 6.03, "oxygen_bond_angstrom": 2.6, "share_of_its_oxygens_on_Si": 0.31, "share_of_its_oxygens_on_Hf": 0.69}}, "Si_O_Si_bridges": 46, "oxygens_on_one_Si": 5, "O_O_bonds": 0}, "structure_from_the_learned_potentials": {"cell_angstrom": [10.5, 10.5, 29.0], "elements": "O Si O O Si O O O Si O O O Si Si O O Si O O Si Si Si O O O O O O O Si Si O O Si O Si Si O Si O O O O O O O Si O O Si O Si O Si O Si O O O Si O O O Si O O Si Si O O O O O O Hf O O Hf O Hf O Hf O O Hf O O O O O O Hf O O Hf Hf O O Hf O Hf O O O O O O Hf Hf Hf O Hf O Hf Hf O Hf O O O O Hf O O O Hf Hf O O Hf O O O Hf O O Hf O O O Hf O O O O Al O Sr Al O Al O Al O O O Al O Al O O O Sr", "tags": "1110100111100111100000000110110111001101000010001111101001101001000010112221222212112121221121211111221121111122211211221122122112221211122212211111111111111111111", "positions_angstrom": [[0.532, 8.565, 13.663], [10.098, 9.902, 13.87], [5.364, 5.51, 9.748], [5.727, 4.44, 7.548], [2.664, 8.154, 11.125], [9.86, 3.636, 6.148], [4.069, 10.345, 7.887], [6.878, 6.881, 8.889], [1.246, 2.189, 13.474], [6.968, 3.873, 9.962], [9.002, 9.959, 12.687], [3.89, 1.062, 5.544], [5.192, 7.603, 6.332], [6.11, 1.147, 11.302], [0.851, 4.938, 10.386], [3.102, 5.814, 9.305], [1.562, 6.126, 9.498], [2.062, 2.992, 5.897], [9.553, 6.292, 6.306], [6.739, 4.906, 8.705], [4.602, 10.347, 6.341], [10.162, 10.208, 6.774], [0.714, 2.523, 8.084], [4.682, 3.587, 5.46], [3.867, 2.398, 7.803], [0.344, 0.891, 13.854], [2.391, 1.589, 12.451], [0.279, 1.008, 5.977], [9.009, 2.379, 9.425], [7.903, 8.059, 9.258], [3.622, 2.554, 6.183], [1.433, 7.567, 10.252], [5.029, 1.9, 12.223], [7.695, 9.122, 12.165], [6.201, 0.14, 6.509], [4.479, 6.776, 9.176], [1.139, 7.076, 13.393], [0.594, 1.23, 10.522], [4.22, 1.172, 8.829], [3.054, 1.261, 9.912], [7.399, 4.626, 5.572], [4.439, 8.884, 5.634], [8.222, 4.952, 8.019], [5.248, 6.187, 5.538], [5.59, 1.192, 9.727], [1.017, 6.368, 8.014], [5.783, 4.693, 5.955], [9.318, 7.638, 8.642], [0.09, 6.117, 12.568], [0.045, 4.699, 11.783], [2.332, 9.72, 11.365], [2.071, 0.775, 11.044], [10.441, 3.783, 15.967], [8.778, 4.847, 6.472], [6.472, 10.149, 11.798], [7.301, 9.563, 7.012], [8.658, 9.953, 6.233], [0.594, 3.48, 12.731], [2.533, 7.335, 12.547], [10.303, 7.266, 7.398], [7.511, 1.983, 11.524], [10.142, 0.188, 8.328], [4.367, 7.405, 7.703], [8.209, 3.094, 10.603], [7.586, 9.566, 8.614], [0.325, 8.695, 6.744], [10.347, 1.604, 9.095], [0.586, 2.57, 6.469], [9.035, 4.211, 11.438], [6.732, 8.081, 6.609], [8.074, 8.291, 10.838], [4.108, 7.896, 10.378], [8.742, 9.458, 21.526], [5.242, 6.736, 21.725], [1.743, 8.21, 23.111], [8.794, 7.933, 17.545], [3.484, 1.814, 23.534], [10.489, 0.373, 22.004], [5.235, 4.206, 21.528], [10.489, 5.622, 22.011], [8.824, 5.287, 17.751], [5.244, 8.209, 23.115], [3.519, 5.12, 19.649], [7.086, 2.853, 19.769], [6.99, 0.372, 22.012], [1.659, 7.679, 17.818], [6.988, 1.811, 23.54], [7.044, 5.411, 19.858], [10.492, 9.505, 23.478], [1.74, 6.735, 21.723], [10.468, 0.032, 19.817], [8.753, 3.946, 19.422], [1.739, 1.486, 21.719], [10.435, 5.417, 19.863], [8.736, 2.958, 23.115], [1.718, 9.271, 19.365], [3.54, 0.122, 19.929], [3.399, 8.04, 19.649], [6.908, 1.435, 18.2], [8.474, 2.745, 17.678], [1.737, 2.958, 23.112], [6.995, 9.505, 23.488], [4.717, 3.586, 14.255], [7.296, 8.077, 13.292], [3.492, 7.066, 23.534], [10.419, 2.857, 19.477], [2.406, 2.526, 18.328], [5.418, 3.964, 19.428], [1.794, 4.538, 15.738], [5.636, 4.846, 15.531], [10.489, 1.811, 23.536], [3.49, 5.622, 22.009], [8.741, 6.736, 21.724], [1.574, 3.898, 19.415], [3.321, 6.517, 18.103], [8.739, 1.489, 21.722], [10.423, 6.677, 18.226], [10.392, 8.056, 19.625], [3.494, 9.508, 23.486], [10.493, 7.063, 23.539], [7.442, 4.083, 15.3], [8.739, 9.325, 19.448], [5.247, 9.456, 21.529], [5.24, 1.485, 21.726], [5.872, 4.82, 17.687], [8.743, 8.209, 23.112], [6.989, 5.621, 22.013], [1.417, 5.161, 17.773], [1.449, 6.178, 14.715], [3.489, 0.372, 22.009], [6.98, 4.254, 23.489], [1.746, 9.457, 21.525], [2.117, 10.469, 17.854], [5.236, 2.96, 23.114], [6.926, 0.099, 19.858], [3.598, 5.324, 16.428], [5.158, 9.086, 19.385], [8.731, 4.208, 21.531], [6.994, 7.062, 23.54], [1.737, 4.207, 21.529], [7.004, 6.592, 18.046], [10.482, 4.254, 23.485], [3.485, 4.257, 23.486], [6.945, 6.586, 16.05], [4.942, 2.224, 18.582], [5.48, 0.061, 15.97], [6.589, 9.135, 15.697], [0.156, 1.345, 17.443], [4.25, 1.956, 13.816], [8.413, 10.452, 17.767], [3.506, 1.06, 18.381], [5.41, 6.259, 14.095], [8.248, 9.3, 16.417], [2.16, 2.765, 14.688], [5.109, 7.441, 17.956], [4.332, 0.556, 14.796], [6.451, 7.565, 14.683], [7.022, 8.117, 19.452], [8.747, 3.962, 16.39], [4.932, 10.324, 17.727], [9.497, 9.791, 15.355], [6.561, 1.358, 16.299], [5.442, 4.764, 12.096]]}, "structure_after_r2SCAN": {"cell_angstrom": [10.5, 10.5, 29.0], "elements": "O Si O O Si O O O Si O O O Si Si O O Si O O Si Si Si O O O O O O O Si Si O O Si O Si Si O Si O O O O O O O Si O O Si O Si O Si O Si O O O Si O O O Si O O Si Si O O O O O O Hf O O Hf O Hf O Hf O O Hf O O O O O O Hf O O Hf Hf O O Hf O Hf O O O O O O Hf Hf Hf O Hf O Hf Hf O Hf O O O O Hf O O O Hf Hf O O Hf O O O Hf O O Hf O O O Hf O O O O Al O Sr Al O Al O Al O O O Al O Al O O O Sr", "tags": "1110100111100111100000000110110111001101000010001111101001101001000010112221222212112121221121211111221121111122211211221122122112221211122212211111111111111111111", "positions_angstrom": [[0.323, 8.679, 13.54], [9.862, 9.985, 13.686], [5.373, 5.519, 9.739], [5.727, 4.44, 7.548], [2.643, 8.199, 11.116], [9.86, 3.636, 6.148], [4.069, 10.345, 7.887], [6.871, 6.841, 8.799], [1.062, 2.247, 13.446], [6.939, 3.831, 9.93], [8.823, 10.0, 12.467], [3.89, 1.062, 5.544], [5.192, 7.603, 6.332], [6.092, 1.122, 11.215], [0.842, 4.968, 10.352], [3.104, 5.821, 9.327], [1.566, 6.161, 9.49], [2.062, 2.992, 5.897], [9.553, 6.292, 6.306], [6.739, 4.906, 8.705], [4.602, 10.347, 6.341], [10.162, 10.208, 6.774], [0.714, 2.523, 8.084], [4.682, 3.587, 5.46], [3.867, 2.398, 7.803], [0.112, 0.954, 13.607], [2.323, 1.703, 12.474], [0.279, 1.008, 5.977], [8.982, 2.338, 9.404], [7.873, 8.023, 9.202], [3.622, 2.554, 6.183], [1.44, 7.627, 10.196], [4.992, 1.898, 12.086], [7.553, 9.079, 12.046], [6.201, 0.14, 6.509], [4.479, 6.776, 9.176], [0.927, 7.194, 13.279], [0.604, 1.27, 10.525], [4.22, 1.172, 8.829], [3.098, 1.3, 9.956], [7.399, 4.626, 5.572], [4.439, 8.884, 5.634], [8.222, 4.952, 8.019], [5.248, 6.187, 5.538], [5.63, 1.203, 9.637], [1.017, 6.368, 8.014], [5.783, 4.693, 5.955], [9.318, 7.638, 8.642], [-0.082, 6.236, 12.396], [-0.022, 4.774, 11.71], [2.347, 9.779, 11.384], [2.073, 0.823, 11.054], [9.923, 3.96, 15.686], [8.778, 4.847, 6.472], [6.328, 10.091, 11.666], [7.301, 9.563, 7.012], [8.658, 9.953, 6.233], [0.599, 3.637, 12.724], [2.382, 7.416, 12.539], [10.303, 7.266, 7.398], [7.486, 1.939, 11.499], [10.142, 0.188, 8.328], [4.367, 7.405, 7.703], [8.177, 3.054, 10.573], [7.586, 9.566, 8.614], [0.325, 8.695, 6.744], [10.347, 1.604, 9.095], [0.586, 2.57, 6.469], [9.014, 4.17, 11.387], [6.732, 8.081, 6.609], [7.963, 8.176, 10.792], [4.093, 7.908, 10.384], [8.222, 9.55, 21.194], [4.723, 6.827, 21.393], [1.224, 8.301, 22.779], [8.316, 8.036, 17.213], [2.965, 1.905, 23.203], [9.97, 0.464, 21.673], [4.716, 4.297, 21.196], [9.97, 5.713, 21.68], [8.311, 5.394, 17.436], [4.725, 8.3, 22.784], [3.014, 5.214, 19.353], [6.574, 2.937, 19.436], [6.471, 0.463, 21.68], [1.151, 7.789, 17.52], [6.469, 1.902, 23.208], [6.519, 5.497, 19.547], [9.973, 9.596, 23.146], [1.221, 6.826, 21.391], [9.956, 0.132, 19.483], [8.236, 4.037, 19.088], [1.22, 1.577, 21.387], [9.913, 5.512, 19.54], [8.217, 3.049, 22.784], [1.2, 9.377, 19.028], [3.028, 0.224, 19.594], [2.886, 8.147, 19.344], [6.414, 1.533, 17.855], [7.953, 2.858, 17.328], [1.217, 3.048, 22.78], [6.476, 9.596, 23.156], [4.21, 3.579, 14.015], [7.188, 8.084, 13.23], [2.972, 7.157, 23.203], [9.9, 2.952, 19.125], [1.916, 2.64, 18.03], [4.897, 4.031, 19.102], [1.327, 4.599, 15.553], [5.118, 4.911, 15.246], [9.969, 1.902, 23.204], [2.971, 5.713, 21.678], [8.222, 6.827, 21.392], [1.055, 3.985, 19.115], [2.812, 6.63, 17.824], [8.22, 1.58, 21.391], [9.917, 6.782, 17.906], [9.873, 8.145, 19.31], [2.975, 9.599, 23.154], [9.974, 7.154, 23.207], [6.931, 4.165, 14.937], [8.24, 9.432, 19.117], [4.728, 9.547, 21.198], [4.721, 1.576, 21.394], [5.415, 4.865, 17.382], [8.224, 8.3, 22.781], [6.47, 5.712, 21.681], [0.936, 5.272, 17.506], [1.082, 6.316, 14.625], [2.97, 0.463, 21.677], [6.46, 4.345, 23.158], [1.227, 9.548, 21.193], [1.603, 10.578, 17.523], [4.717, 3.051, 22.782], [6.412, 0.194, 19.523], [3.155, 5.4, 16.192], [4.661, 9.176, 19.074], [8.211, 4.299, 21.2], [6.475, 7.153, 23.208], [1.217, 4.298, 21.197], [6.498, 6.679, 17.761], [9.963, 4.345, 23.154], [2.966, 4.348, 23.154], [6.432, 6.625, 15.791], [4.436, 2.298, 18.241], [5.021, 0.063, 15.676], [6.167, 9.184, 15.412], [-0.327, 1.484, 17.04], [4.008, 1.904, 13.533], [7.918, 10.559, 17.434], [2.997, 1.154, 18.042], [5.018, 6.312, 13.767], [7.825, 9.402, 16.091], [1.692, 2.704, 14.843], [4.608, 7.52, 17.678], [3.91, 0.47, 14.454], [6.056, 7.594, 14.407], [6.535, 8.215, 19.138], [8.221, 4.097, 16.056], [4.426, 10.377, 17.405], [9.155, 9.942, 15.131], [6.034, 1.429, 15.961], [5.3, 4.603, 11.939]]}, "run_times": ["melt and quench of 2 cells with the learned potential PET-MAD, 64 runs (163 atoms): 3,071 to 5,896 s each on 4 vCPUs (AMD EPYC, Intel Xeon).", "r²SCAN relaxation, 128 runs (163 atoms): 116 to 960 s each on 16 vCPUs (AMD EPYC, Intel Xeon).", "HSE06 single point, 4 runs (163 atoms): 497 to 855 s each on 16 vCPUs (AMD EPYC, Intel Xeon)."]}